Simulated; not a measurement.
{"formula": "MgRh3B", "space_group": "Pm-3m", "property": "Bader charges", "method": {"name": "r²SCAN, with Bader's analysis of the density", "program": "our DFT code", "known_error": "In our tests on over 100 crystals, our DFT code's and VASP's mean charges of an element differed by 0.01 e in the median, and by about 0.3 e at most, in perchlorates, where our DFT code's match a calculation with all the electrons."}, "notes": ["A Bader charge is not an oxidation state: in a salt it's usually smaller, and in an alloy it also counts how the atoms share the space.", "Our own script averages the atoms' charges, and gives any maximum of the density on a bond between two like atoms of a non-metal or metalloid to those atoms.", "Electrons between the atoms, as in an electride, count as an atom's unless the density has a maximum there."], "values": {"mean_charges_e": {"Mg": 1.63, "Rh": -0.54, "B": -0.01}, "mean_basin_volumes_Å3": {"Mg": 5.6, "Rh": 18.6, "B": 6.0}}, "structure": {"cell": {"a": 4.071}, "sites": [["Mg", "1a", 0, 0, 0], ["Rh", "3c", 0, 0.5, 0.5], ["B", "1b", 0.5, 0.5, 0.5]], "relaxed_in": "r²SCAN", "starting_structure": "a calculated one from the Alexandria database"}, "ground_state": {"method": "r²SCAN", "program": "our DFT code", "energy_above_hull_meV_per_atom": 48, "magnetic_order": "none"}, "run_times": {"this_property": ["Our DFT code, r²SCAN single point with Bader charges (5 atoms, 1,372 k-points): 15 s on 4 vCPUs (AMD EPYC)."]}}